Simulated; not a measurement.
{"formula": "Y4BBr6", "space_group": "Pbam", "property": "orbital make-up of the electronic states", "method": {"name": "r²SCAN+rVV10, with Löwdin's projections of the states", "program": "our DFT code", "known_error": "In our tests on 61 crystals, our DFT code and VASP agreed within 0.05 eV on a centre and 1 point on a share nine times in ten, but another choice of orbitals often changes a share by 10 to 60% of itself, and typically moves a centre by 0.1 eV, or by 0.3 for an early metal's d and 0.7 for a metal's p."}, "notes": ["Our DFT code projects the states on free atoms' orbitals, made orthogonal by Löwdin's method, and our own script averages over energy, so counts and shares are approximate.", "A shell's centre is the mean energy of the middle 80% of its filled states, over all its element's atoms, and its marks are the means around their 10% and 90% points. Its count includes its share of the bonds, so a formally empty shell has one too.", "Energies are from the Fermi level, and states are counted down to −17 eV. A shell may have gaps between its marks, so its centre is a mean and needn't be a level. Weight in a distant band can pull a mark far out, and the centre too.", "Densities of states are of both spins, and are converged to about 5%, except beside narrow peaks and in dips. Those at the Fermi level are averaged over about 0.1 eV, so beside a steep edge they take in its tail.", "The rest of the states lies in shells that aren't named, such as most elements' outer s, or in no orbital, as between the atoms. Most metals' empty p shells aren't projected on, so their neighbours' counts and shares take in part of that weight.", "The d shell of Y is wide enough to take in part of the neighbours' states, so its weight in the filled states and at the Fermi level can be too high.", "These states are calculated without spin–orbit coupling, which would split Br 4p."], "caution": "The crystal's structure or ground state is in some doubt; see the notes after the results.", "values": {"filled_shells": {"Y 4d": {"electrons_per_atom": 1.8, "centre_eV": -3.36, "lower_mark_eV": -6.6, "upper_mark_eV": -0.4}, "B 2p": {"electrons_per_atom": 2.7, "centre_eV": -1.41, "lower_mark_eV": -2.1, "upper_mark_eV": -1.0}, "Br 4p": {"electrons_per_atom": 5.3, "centre_eV": -5.07, "lower_mark_eV": -6.0, "upper_mark_eV": -4.0}}, "states_at_the_fermi_level_per_eV_per_atom": 0.29, "mean_states_per_eV_per_atom_in_ranges_from_the_fermi_level": {"−1.5 to 0 eV": 0.3, "−0.3 to 0 eV": 0.28, "0 to 0.3 eV": 0.33, "0 to 1.5 eV": 0.3}, "shares_at_the_fermi_level_percent": {"Y 4d": 89, "Br 4p": 6, "B 2p": 2, "the rest": 3}, "states_at_the_fermi_level_per_eV_per_atom_of_its_element": {"Y 4d": 0.7, "B 2p": 0.064, "Br 4p": 0.031}}, "structure": {"cell": {"a": 12.898, "b": 13.478, "c": 3.936}, "sites": [["Y", "4g", 0.1217, 0.1481, 0], ["Y", "4h", 0.1057, 0.9205, 0.5], ["B", "2a", 0, 0, 0], ["Br", "4g", 0.2402, 0.8236, 0], ["Br", "4h", 0.0126, 0.2635, 0.5], ["Br", "4h", 0.2354, 0.5743, 0.5]], "relaxed_in": "r²SCAN+rVV10", "starting_structure": "a guess, made by putting other elements into another crystal's structure, and relaxing or resizing it with learned potentials"}, "ground_state": {"method": "r²SCAN+rVV10", "program": "our DFT code", "energy_above_hull_meV_per_atom": 6, "magnetic_order": "none"}, "notes_on_the_results": {"notes": ["Within 1.5 eV of the Fermi level the density of states, per eV and atom and averaged over about 0.1 eV, is highest (0.94) at −1.35 eV. It stays above half of that from −1.68 to −1.18 eV, which reaches beyond those 1.5 eV. Unaveraged, it is under 0.002, as in a gap or a very light band, from about −0.63 to −0.38 eV.", "The remaining notes are on the crystal's structure and ground state.", "The crystal lies 6 meV per atom above another structure of this formula, a measured one (COD 8103478) in space group C2/c."]}, "run_times": {"this_property": ["Our DFT code, r²SCAN+rVV10 single point with density of states (22 atoms, 81 k-points, 425-point k-mesh for the density of states): 2.6 min on 16 vCPUs (Intel Xeon)."]}}